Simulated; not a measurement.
{"material": "amorphous Ta₀.₉Ga₀.₁O₂.₄ on monolayer WSe₂", "family": "amorphous insulators on monolayer channels", "design": {"channel": "WSe2", "host": "Ta", "guest": "Ga", "share": 0.1, "nitrogen": 0}, "what": "one periodic stack of amorphous Ta₀.₉Ga₀.₁O₂.₄ and monolayer WSe₂, with two interfaces", "formula": "Ga3Ta31W12H8O86Se24", "method": "A stack is periodic, with one perfect trigonal prismatic sheet of 12 formula units between the two faces of a film of the insulator. The film was melted and quenched alone by the learned potential PET-MAD, with every mass set to 25 u, and four hydrogens on each face, which extra anions balance (two H₂O in an oxide). Restraints kept it within 21 Å, the anions apart, and each hydrogen on an anion near its face. That potential, with D3's dispersion, laid the sheet on the film and set the stack's height. Then r²SCAN+rVV10 relaxed its atoms for up to about eight steps at Γ, and r²SCAN at one other k-point lined up the sheet and the film's middle by the potentials at their atoms. The insulator's edges are medians over 6 cells of the glass alone, which PET-MAD quenched and r²SCAN relaxed. They are from PBE0 with 1/ε∞ of exact exchange, in one snapshot of PET-MAD's zero-point and 300 K vibrations. The sheet is cut from the 2H crystal, as r²SCAN+rVV10 relaxes that. Its edges are the free sheet's in HSE06, each moved as spin–orbit coupling moves r²SCAN's. The code is our DFT code, but for the crystal, the spin–orbit shifts and the glass's ε∞, which are VASP's.", "check_against_measurements": {"summary": "This method failed its check, against 20 barriers for holes by photoemission on MoS₂ and WS₂ of one or more layers. A change of insulator was 1.31 eV off (root mean square), where 0.5 was allowed and predicting no change gives 1.28. The values were 1.0 eV off, and the worst, one each of TiO₂ and ZnO, 2.5 eV. Three changes of channel on silica were 0.95 eV off, against 0.57. Six conduction edges by internal photoemission were from 0.4 eV too low to 1.4 eV too high. These figures are from before hydrogen was tethered to the anions in the melt. The channel's gap, which the barrier for electrons subtracts, is unchecked, as are the density, the permittivity and the bonds.", "properties": {}}, "caveats": ["The barriers rest on the dipoles of the film's faces, which the potential and the assumed amount of hydrogen set, and the standard errors leave that out. The potential feels no long-range field, and nothing keeps a film unpolarised. So a stack's barriers are for the film's middle, between faces whose own can differ by 2 eV. An insulator that is grown on a sheet may meet it quite differently, and its screening of the sheet's gap isn't included.", "A stack has a gap if r²SCAN gives it over 0.3 eV at its one k-point. The others are averaged in, and the mean is unsound if they are the majority.", "By our own rule, a cell is partly crystallised if its cations' strongest Bragg peak is over half a perfect crystal's. Glassy ones have 0.15 to 0.4 of it, and some lie between.", "The hybrid's gaps of these glasses can miss those of real films by about 2 eV either way. Silica's is 9.9 eV against a measured 8.9 (Afanas'ev and Stesmans, 2000).", "The quick quench leaves defects in some films, such as molecules of water, or silicon with under four anions."], "this_stack": {"electron_barrier_ev": 0.522, "hole_barrier_ev": 3.37, "r2scan_gap_at_one_k_point_ev": 2.107}, "mean_of_all_stacks": {"electron_barrier_ev": 0.244, "hole_barrier_ev": 3.649, "percent_with_a_gap": 100.0}, "partly_crystallised": false, "strongest_bragg_peak_of_the_cations": 0.224, "closest_pair_across_without_hydrogen": {"atoms": "Se–O", "angstrom": 3.04}, "hydrogens_on_no_anion": 0, "oxygens_with_two_or_more_hydrogens": 1, "quench_ps": 14.1, "structure_from_learned_potential": {"lattice_angstrom": [[11.424, 0.0, 0.0], [-5.712, 9.894, 0.0], [0.0, 0.0, 26.709]], "sites_fractional": [["W", 0.1854, 0.6771, 0.0579], ["Se", 0.8514, 0.3427, 0.996], ["Se", 0.8515, 0.3435, 0.1203], ["W", 0.3526, 0.0098, 0.0586], ["Se", 0.0182, 0.6762, 0.9959], ["Se", 0.0186, 0.6761, 0.1204], ["W", 0.1859, 0.1769, 0.0582], ["Se", 0.8527, 0.8434, 0.9963], ["Se", 0.8521, 0.8429, 0.1205], ["W", 0.3521, 0.509, 0.0576], ["Se", 0.0188, 0.1766, 0.9962], ["Se", 0.0194, 0.1773, 0.1205], ["W", 0.5187, 0.8445, 0.0587], ["Se", 0.1842, 0.5091, 0.996], ["Se", 0.1874, 0.5111, 0.1191], ["W", 0.5186, 0.3429, 0.0583], ["Se", 0.1862, 0.0095, 0.9966], ["Se", 0.1852, 0.01, 0.1206], ["W", 0.6866, 0.6761, 0.0586], ["Se", 0.3521, 0.3427, 0.9955], ["Se", 0.3521, 0.3435, 0.1203], ["W", 0.8522, 0.0101, 0.0586], ["Se", 0.5214, 0.6785, 0.9973], ["Se", 0.5176, 0.6753, 0.1199], ["W", 0.6844, 0.176, 0.0585], ["Se", 0.3527, 0.8435, 0.9959], ["Se", 0.3513, 0.8427, 0.1208], ["W", 0.8513, 0.5099, 0.0582], ["Se", 0.5186, 0.1762, 0.996], ["Se", 0.5183, 0.1766, 0.1209], ["W", 0.0188, 0.8427, 0.0584], ["Se", 0.6851, 0.5097, 0.9959], ["Se", 0.6849, 0.5095, 0.1208], ["W", 0.0183, 0.343, 0.0582], ["Se", 0.6856, 0.01, 0.9963], ["Se", 0.6854, 0.0098, 0.121], ["O", 0.2153, 0.0196, 0.5674], ["Ta", 0.8381, 0.7518, 0.6977], ["O", 0.6405, 0.397, 0.8019], ["Ta", 0.3691, 0.3521, 0.2974], ["Ga", 0.0938, 0.5873, 0.4777], ["O", 0.009, 0.4457, 0.645], ["Ta", 0.8814, 0.1063, 0.482], ["O", 0.656, 0.774, 0.2251], ["O", 0.7855, 0.689, 0.6331], ["O", 0.5334, 0.0027, 0.6855], ["Ta", 0.1498, 0.7714, 0.3162], ["Ta", 0.1074, 0.1397, 0.8254], ["O", 0.4676, 0.5009, 0.3411], ["O", 0.1903, 0.6828, 0.2648], ["Ta", 0.7035, 0.5915, 0.57], ["O", 0.5591, 0.6263, 0.5729], ["O", 0.3923, 0.1534, 0.7195], ["O", 0.2695, 0.5353, 0.5773], ["O", 0.4291, 0.9936, 0.5266], ["O", 0.9548, 0.5287, 0.4331], ["O", 0.4198, 0.2035, 0.8426], ["O", 0.1765, 0.0341, 0.7923], ["O", 0.816, 0.7105, 0.5239], ["O", 0.1848, 0.4893, 0.476], ["O", 0.3619, 0.5985, 0.2568], ["Ta", 0.1182, 0.4864, 0.705], ["O", 0.8191, 0.1959, 0.4418], ["O", 0.4381, 0.7604, 0.4203], ["Ta", 0.1496, 0.099, 0.52], ["O", 0.4729, 0.7992, 0.7328], ["Ta", 0.506, 0.3239, 0.4743], ["O", 0.7402, 0.0544, 0.5288], ["O", 0.0926, 0.5139, 0.8626], ["Ta", 0.2106, 0.012, 0.7254], ["O", 0.4225, 0.6146, 0.7971], ["O", 0.3899, 0.2005, 0.2668], ["O", 0.3228, 0.2217, 0.355], ["Ta", 0.3464, 0.8449, 0.6967], ["O", 0.8228, 0.9453, 0.451], ["O", 0.1266, 0.1137, 0.7022], ["O", 0.2081, 0.3473, 0.2832], ["O", 0.4894, 0.1563, 0.6146], ["O", 0.0256, 0.2989, 0.7411], ["O", 0.4913, 0.6968, 0.6561], ["O", 0.4918, 0.4612, 0.7458], ["O", 0.0116, 0.5365, 0.5397], ["O", 0.1739, 0.9504, 0.3128], ["O", 0.331, 0.7922, 0.8476], ["Ta", 0.4963, 0.88, 0.3659], ["Ta", 0.285, 0.6235, 0.8403], ["O", 0.0805, 0.2149, 0.4792], ["O", 0.9744, 0.2958, 0.5512], ["O", 0.6909, 0.3061, 0.7044], ["O", 0.1783, 0.5343, 0.7773], ["Ta", 0.6803, 0.1835, 0.396], ["Ta", 0.4153, 0.8592, 0.4784], ["O", 0.9619, 0.6505, 0.3136], ["O", 0.3658, 0.9123, 0.3322], ["O", 0.9596, 0.0502, 0.782], ["O", 0.6912, 0.9484, 0.6254], ["Ta", 0.9644, 0.1181, 0.7136], ["Ta", 0.5496, 0.6537, 0.2753], ["O", 0.825, 0.3371, 0.8121], ["O", 0.498, 0.4716, 0.2494], ["O", 0.5141, 0.488, 0.8679], ["Ta", 0.4337, 0.6924, 0.5896], ["Ta", 0.3607, 0.098, 0.3242], ["O", 0.093, 0.0632, 0.8898], ["O", 0.5861, 0.4237, 0.5316], ["O", 0.7644, 0.0623, 0.7296], ["O", 0.821, 0.3198, 0.3587], ["O", 0.5209, 0.7724, 0.3203], ["O", 0.7841, 0.7046, 0.4193], ["O", 0.0271, 0.2526, 0.8431], ["O", 0.2704, 0.3019, 0.8101], ["O", 0.4814, 0.7839, 0.5256], ["O", 0.6599, 0.7391, 0.7251], ["O", 0.3596, 0.5782, 0.8981], ["Ta", 0.9004, 0.4141, 0.589], ["O", 0.6185, 0.2668, 0.4487], ["Ta", 0.9402, 0.5133, 0.3642], ["O", 0.5297, 0.4547, 0.4291], ["O", 0.9214, 0.973, 0.2384], ["O", 0.2682, 0.9416, 0.6589], ["Ga", 0.5335, 0.1672, 0.682], ["Ta", 0.3584, 0.993, 0.5906], ["O", 0.2078, 0.6671, 0.6844], ["Ta", 0.6605, 0.5777, 0.377], ["Ta", 0.007, 0.3871, 0.8107], ["O", 0.1448, 0.6921, 0.3755], ["O", 0.0501, 0.4122, 0.2194], ["Ta", 0.4589, 0.6015, 0.7302], ["Ta", 0.1585, 0.3833, 0.5317], ["O", 0.5358, 0.1722, 0.3516], ["Ta", 0.8331, 0.0992, 0.5924], ["O", 0.7827, 0.4812, 0.5949], ["O", 0.7982, 0.5936, 0.7351], ["O", 0.7721, 0.2274, 0.6024], ["O", 0.0549, 0.9462, 0.4794], ["Ga", 0.8765, 0.8236, 0.4688], ["O", 0.0676, 0.4691, 0.3286], ["Ta", 0.4656, 0.374, 0.813], ["O", 0.9615, 0.1762, 0.6463], ["O", 0.2732, 0.8832, 0.7503], ["O", 0.8486, 0.9276, 0.6879], ["Ta", 0.652, 0.9067, 0.6961], ["O", 0.3246, 0.1856, 0.4818], ["O", 0.2843, 0.4848, 0.6993], ["O", 0.9663, 0.4874, 0.7431], ["O", 0.7497, 0.4887, 0.363], ["O", 0.6993, 0.685, 0.3176], ["O", 0.3782, 0.8303, 0.6098], ["O", 0.5069, 0.003, 0.4285], ["O", 0.0226, 0.8431, 0.7076], ["Ta", 0.1738, 0.504, 0.2713], ["O", 0.9611, 0.0566, 0.5516], ["Ta", 0.7763, 0.4234, 0.7558], ["O", 0.2298, 0.7635, 0.4793], ["O", 0.2397, 0.2853, 0.5527], ["O", 0.6723, 0.0306, 0.3608], ["H", 0.9615, 0.9667, 0.2694], ["H", 0.7503, 0.847, 0.2284], ["H", 0.9917, 0.4338, 0.2004], ["H", 0.953, 0.0678, 0.234], ["H", 0.4099, 0.6462, 0.923], ["H", 0.1357, 0.0102, 0.8961], ["H", 0.4807, 0.1683, 0.8409], ["H", 0.4574, 0.5243, 0.8816]]}, "structure_after_r2scan": {"lattice_angstrom": [[11.424, 0.0, 0.0], [-5.712, 9.894, 0.0], [0.0, 0.0, 26.709]], "sites_fractional": [["W", 0.197, 0.7044, 0.0596], ["Se", 0.8633, 0.3703, 0.9975], ["Se", 0.8631, 0.3707, 0.1219], ["W", 0.3645, 0.0371, 0.0601], ["Se", 0.0296, 0.7037, 0.9972], ["Se", 0.0304, 0.7036, 0.1226], ["W", 0.197, 0.2042, 0.0598], ["Se", 0.8643, 0.8708, 0.9971], ["Se", 0.8635, 0.8701, 0.1225], ["W", 0.3631, 0.5362, 0.0588], ["Se", 0.03, 0.204, 0.9972], ["Se", 0.0303, 0.2036, 0.1223], ["W", 0.5301, 0.8711, 0.0598], ["Se", 0.1949, 0.5367, 0.997], ["Se", 0.1995, 0.5389, 0.1213], ["W", 0.5299, 0.3703, 0.0597], ["Se", 0.1977, 0.0368, 0.9981], ["Se", 0.1971, 0.0372, 0.1224], ["W", 0.6977, 0.704, 0.0597], ["Se", 0.3631, 0.3695, 0.9966], ["Se", 0.3634, 0.371, 0.1222], ["W", 0.8636, 0.0368, 0.0598], ["Se", 0.5319, 0.7057, 0.9975], ["Se", 0.5286, 0.7023, 0.1214], ["W", 0.6963, 0.2032, 0.0599], ["Se", 0.3638, 0.8707, 0.9971], ["Se", 0.3636, 0.8702, 0.1226], ["W", 0.8632, 0.5376, 0.0599], ["Se", 0.5304, 0.2037, 0.9972], ["Se", 0.5301, 0.2041, 0.1225], ["W", 0.0297, 0.8699, 0.06], ["Se", 0.6969, 0.5369, 0.9971], ["Se", 0.6963, 0.5373, 0.1225], ["W", 0.0305, 0.3705, 0.0599], ["Se", 0.6971, 0.0373, 0.9972], ["Se", 0.6967, 0.0365, 0.1225], ["O", 0.2126, 0.0224, 0.5672], ["Ta", 0.8322, 0.7404, 0.6984], ["O", 0.6121, 0.3577, 0.7971], ["Ta", 0.3687, 0.3432, 0.2993], ["Ga", 0.1069, 0.5835, 0.4702], ["O", 0.0061, 0.4328, 0.6419], ["Ta", 0.874, 0.1041, 0.4825], ["O", 0.6597, 0.7672, 0.2272], ["O", 0.7826, 0.6703, 0.634], ["O", 0.5296, 0.9956, 0.6853], ["Ta", 0.1497, 0.7594, 0.3181], ["Ta", 0.109, 0.1356, 0.8254], ["O", 0.4686, 0.4921, 0.3423], ["O", 0.1906, 0.6741, 0.2664], ["Ta", 0.7116, 0.5941, 0.5673], ["O", 0.5708, 0.6337, 0.5714], ["O", 0.3867, 0.1448, 0.7181], ["O", 0.2807, 0.5371, 0.5713], ["O", 0.4248, 0.9931, 0.526], ["O", 0.9515, 0.5117, 0.4342], ["O", 0.3907, 0.2024, 0.8483], ["O", 0.1772, 0.031, 0.7911], ["O", 0.8221, 0.7171, 0.5221], ["O", 0.1976, 0.4853, 0.468], ["O", 0.361, 0.5883, 0.2568], ["Ta", 0.1103, 0.4753, 0.7038], ["O", 0.8089, 0.1937, 0.4437], ["O", 0.4388, 0.7567, 0.4218], ["Ta", 0.1469, 0.1048, 0.5212], ["O", 0.4655, 0.7879, 0.7302], ["Ta", 0.505, 0.3273, 0.4744], ["O", 0.7275, 0.0391, 0.5283], ["O", 0.0913, 0.5043, 0.8618], ["Ta", 0.2062, 0.0031, 0.7246], ["O", 0.415, 0.6023, 0.7942], ["O", 0.3806, 0.1877, 0.2674], ["O", 0.3261, 0.2116, 0.3573], ["Ta", 0.3408, 0.8341, 0.6935], ["O", 0.8199, 0.9459, 0.4492], ["O", 0.1216, 0.103, 0.6995], ["O", 0.2086, 0.3398, 0.2865], ["O", 0.4838, 0.151, 0.6147], ["O", 0.0176, 0.2879, 0.7384], ["O", 0.4802, 0.6796, 0.655], ["O", 0.4854, 0.4502, 0.742], ["O", 0.0451, 0.5074, 0.5367], ["O", 0.1695, 0.9367, 0.3155], ["O", 0.3269, 0.7819, 0.845], ["Ta", 0.4969, 0.8709, 0.3662], ["Ta", 0.2827, 0.615, 0.8395], ["O", 0.0733, 0.215, 0.4779], ["O", 0.952, 0.2701, 0.5458], ["O", 0.6888, 0.3024, 0.7021], ["O", 0.1718, 0.5263, 0.7758], ["Ta", 0.6737, 0.1768, 0.3952], ["Ta", 0.4164, 0.8599, 0.4787], ["O", 0.9605, 0.6377, 0.3151], ["O", 0.3632, 0.8996, 0.3328], ["O", 0.9626, 0.0432, 0.7805], ["O", 0.6797, 0.9304, 0.6244], ["Ta", 0.9603, 0.1066, 0.713], ["Ta", 0.5482, 0.6429, 0.2748], ["O", 0.8221, 0.3409, 0.8137], ["O", 0.4967, 0.4607, 0.2507], ["O", 0.5269, 0.4973, 0.8611], ["Ta", 0.4383, 0.6911, 0.5876], ["Ta", 0.3561, 0.0861, 0.3242], ["O", 0.0777, 0.0589, 0.8895], ["O", 0.5876, 0.423, 0.5323], ["O", 0.7593, 0.0498, 0.7307], ["O", 0.8175, 0.3089, 0.3572], ["O", 0.5202, 0.7606, 0.3221], ["O", 0.7939, 0.7077, 0.4174], ["O", 0.017, 0.2419, 0.8386], ["O", 0.262, 0.3047, 0.8073], ["O", 0.488, 0.7891, 0.5247], ["O", 0.6539, 0.7303, 0.7244], ["O", 0.3641, 0.5737, 0.8959], ["Ta", 0.9016, 0.3972, 0.5851], ["O", 0.6072, 0.2616, 0.4454], ["Ta", 0.9373, 0.5004, 0.3645], ["O", 0.5333, 0.4645, 0.4317], ["O", 0.923, 0.9435, 0.2476], ["O", 0.261, 0.9332, 0.657], ["Ga", 0.5304, 0.1601, 0.6819], ["Ta", 0.3524, 0.9896, 0.5902], ["O", 0.1989, 0.6566, 0.6828], ["Ta", 0.6644, 0.5762, 0.3777], ["Ta", 0.0017, 0.3814, 0.8092], ["O", 0.1423, 0.6781, 0.378], ["O", 0.0547, 0.4041, 0.2181], ["Ta", 0.4513, 0.5893, 0.7274], ["Ta", 0.1446, 0.3863, 0.5268], ["O", 0.5361, 0.1612, 0.3472], ["Ta", 0.8229, 0.0838, 0.5917], ["O", 0.8066, 0.4885, 0.5825], ["O", 0.7906, 0.5866, 0.7396], ["O", 0.7666, 0.2172, 0.6028], ["O", 0.0582, 0.9548, 0.4777], ["Ga", 0.8819, 0.8308, 0.4663], ["O", 0.0638, 0.4577, 0.3276], ["Ta", 0.4551, 0.3688, 0.8113], ["O", 0.9508, 0.161, 0.6449], ["O", 0.2692, 0.8744, 0.7472], ["O", 0.8429, 0.9158, 0.6868], ["Ta", 0.6467, 0.8973, 0.6961], ["O", 0.322, 0.1983, 0.4841], ["O", 0.274, 0.4718, 0.6982], ["O", 0.9565, 0.4733, 0.7412], ["O", 0.7478, 0.4801, 0.3661], ["O", 0.7002, 0.6751, 0.317], ["O", 0.3752, 0.8262, 0.6093], ["O", 0.5023, 0.9994, 0.4275], ["O", 0.0162, 0.8322, 0.7084], ["Ta", 0.1716, 0.4926, 0.2706], ["O", 0.9511, 0.0454, 0.5502], ["Ta", 0.7655, 0.4134, 0.7563], ["O", 0.2299, 0.7599, 0.4801], ["O", 0.213, 0.281, 0.5559], ["O", 0.672, 0.023, 0.3628], ["H", 0.947, 0.936, 0.2815], ["H", 0.7571, 0.8321, 0.2327], ["H", 0.9789, 0.3975, 0.1995], ["H", 0.9507, 0.0374, 0.243], ["H", 0.4059, 0.636, 0.9234], ["H", 0.1346, 0.0393, 0.9107], ["H", 0.441, 0.1555, 0.8467], ["H", 0.4725, 0.5315, 0.8781]]}, "definitions": "The barrier for holes is the channel's valence edge less the insulator's, and that for electrons is the insulator's conduction edge less the channel's. By our own rule, the glass's valence edge passes over one filled level for every 20 anions, which in oxides usually puts it 0.2 to 0.7 eV under the highest, and with nitrogen can put it further. Its conduction edge passes over up to as many empty levels that are spread over fewer than ten atoms.", "run_times": ["r²SCAN and HSE06 on the channel in our DFT code, 2 runs (3 to 12 atoms): 24 to 45 s each on 16 vCPUs (AMD EPYC, Intel Xeon).", "melt, quench and vibrations of the glass with PET-MAD, 6 runs (102 atoms): 1,835 to 2,426 s each on 4 vCPUs (AMD EPYC).", "r²SCAN relaxation of the glass in our DFT code, 6 runs (102 atoms): 229 to 603 s each on 16 vCPUs (AMD EPYC).", "levels of the glass in our DFT code, once with HSE06 and twice with dielectric-dependent PBE0, 6 runs (102 atoms): 253 to 460 s each on 16 vCPUs (AMD EPYC, Intel Xeon).", "melt and quench of the film with PET-MAD, 16 runs (128 atoms): 971 to 2,256 s each on 4 vCPUs (AMD EPYC, Intel Xeon).", "relaxation of the sheet on the film with PET-MAD and D3, 16 runs (164 atoms): 318 to 765 s each on 4 vCPUs (AMD EPYC, Intel Xeon).", "r²SCAN+rVV10 relaxation of the stack in our DFT code, 16 runs (164 atoms): 89 to 148 s each on 16 vCPUs (AMD EPYC)."]}